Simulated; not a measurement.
{"property": "binding energies and charge levels of a defect pair", "host": "polar orthorhombic HfO₂", "formula": "HfO2", "space_group": "Pca2_1", "defect": "Al on a site of Hf next to Al on a site of Hf", "symbol": "Al_Hf–Al_Hf", "method": "The defects' values and the gaps are calculated by DFT, and not measured. The main ones are the hybrid HSE06's, with PBE0's and r²SCAN's beside them where those were obtained. The program is the DFT code, a plane-wave PAW code, at 420 eV, with one mean-value k-point in each supercell. In every functional the cell is held at r²SCAN's lattice, and the host's sites and the distances between them are r²SCAN's. At each charge r²SCAN relaxed many starts in the small cell (sites, bonds made or broken, spins and random moves), and the best of those in the main cell. HSE06 then relaxed the best few at the charges that might be stable, with further starts where a carrier might settle on one atom. PBE0, whose gap is wider, relaxed HSE06's lowest states again. Charged cells have Kumagai and Oba's correction (Phys. Rev. B 89, 195205), by our own code, with the static permittivity. Band edges are the perfect crystal's in the same functional, a hybrid's from a coarse mesh plus r²SCAN's change to a fine one, and they aren't shifted to the measured gap. As a check of the size, r²SCAN's lowest structures were relaxed again in the large cell. There is no spin–orbit coupling, dispersion term or vibrational energy. Each run's spin is collinear and fixed. Open shells with no net spin were tried only on dangling bonds in a covalent crystal, or where some moments had turned over by themselves. Holes on separate anions were mostly tried only with parallel spins, so their net spin is undecided.", "known_error": "Against 60 measured levels of pairs, most of them in Si and none a deep one in an oxide, this method's HSE06 missed by 0.09 eV on average and by at most 0.42, so close levels or spins may be in the wrong order, and 14 of the 60 came out metastable or at or beyond a band's edge. Against 18 measured binding energies HSE06 missed by 0.21 eV on average and by at most 0.74, nearly always binding too strongly. Other functionals' values weren't checked against measurements. Levels in wide-gap oxides and nitrides are probably less sure, since they move with the share of exact exchange. The large cell moved about 95% of r²SCAN's levels and bindings by 0.09 eV or less, though it tends to move a layered host's further. Searching 61 defects again, with three times the random moves, found a lower state in HSE06 for 5 of them, by 0.2 to 0.5 eV, and at 7 of 183 stable charges.", "definitions": "The two parts are nearest neighbours of their kinds of site, and an interstitial lies beside its partner or on an atom beside it. A binding energy is the separate parts' energy less the pair's, so it's positive where they attract. At a fixed charge the parts share it in the cheapest way that their counted states allow, which may leave a hole (h⁺) or an electron (e⁻) to the crystal. At a given Fermi level each has its own stable charge, and electrons come and go at that level. A neutral defect is the lowest of its neutral state and its charged ones with their carriers given to the crystal, at the band's edge or self-trapped. Each charge has the lowest sites, shape and spin that were found for it, so a level may join states on unlike sites. Levels are thermodynamic. Stable charges, structures and unlabelled values are HSE06's. A level at or just beyond an edge is of a localised state, and may lie inside the real gap, above all where HSE06's is too narrow. Another functional's values are for the same charges, from its own valence band, and may lie outside its own gap. They're left out where no such state was obtained in it, or its lowest isn't counted. A state isn't counted if a carrier has over 30% of its weight spread on the far half of the atoms, so shallow, hydrogen-like levels are missing, and such a donor or acceptor shows as charged across the gap. Nor is one in which the host breaks down at an extreme charge, by joining its anions with more holes than the parts bring or by further atoms leaving their sites, though most that have a milder charge's shape do count, as do most pairs with v_O at +2. Such states weren't searched in full. A state's energy is its cell's less the perfect cell's, with its electrons exchanged at the valence band's top and no reservoir for its atoms. Its nearest atoms are in Å from its middle. An atom's moment is the spin in its share of the cell, which can be a neighbour's dangling bond's. A small v is a vacancy.", "notes_with_values_in_HSE06_unless_they_name_another_method": ["At charges of +5 and above the search is much less sure in this polar host. In HSE06, like defects in polar HfO₂ and Hf₀.₅Zr₀.₅O₂ differed there by up to 2 eV.", "Some of these results are doubtful; see the notes after them."], "band_gap_eV": {"HSE06": 6.08, "PBE0": 6.85, "r2SCAN": 4.94}, "binding_energies": {"at_fixed_charge": [{"reaction": "Al_Hf(0) + Al_Hf(0) → Al_Hf–Al_Hf(0)", "doubt": "Undecided, since in HSE06 it would move by -0.6 eV with the rearranged states that aren't counted.", "binding_eV": {"HSE06": 1.43, "PBE0": 1.43, "r2SCAN": 1.0, "r2SCAN_in_the_large_cell": 1.0}}, {"reaction": "Al_Hf(-1) + Al_Hf(-1) → Al_Hf–Al_Hf(-2)", "binding_eV": {"HSE06": 0.13, "PBE0": 0.14, "r2SCAN": 0.12, "r2SCAN_in_the_large_cell": 0.11}}], "by_fermi_level_in_HSE06": [{"fermi_level": "the host's own trapped hole's", "reaction": "Al_Hf(+1) + Al_Hf(+1) + 2 e⁻ → Al_Hf–Al_Hf(0)", "doubt": "Undecided, since in HSE06 it would move by -1.9 eV with the rearranged states that aren't counted.", "binding_eV": {"HSE06": 1.07}}, {"fermi_level": "mid-gap", "reaction": "Al_Hf(-1) + Al_Hf(-1) → Al_Hf–Al_Hf(-2)", "binding_eV": {"HSE06": 0.13}}, {"fermi_level": "the conduction band's bottom", "reaction": "Al_Hf(-1) + Al_Hf(-1) → Al_Hf–Al_Hf(-2)", "binding_eV": {"HSE06": 0.13}}], "between_neutral_defects_in_HSE06": {"binding_eV": {"HSE06": 1.43}, "with_their_carriers_in_the_crystal": []}}, "stable_charges_in_HSE06": [0, -2], "charge_transition_levels": [{"transition": "(0/-2)", "above_valence_band_eV": {"HSE06": 1.66, "PBE0": 2.05, "r2SCAN": 0.79, "r2SCAN_in_the_large_cell": 0.78}, "below_conduction_band_in_HSE06_eV": 4.42}], "levels_of_metastable_charges_between": [{"transition": "(0/-1)", "above_valence_band_eV": {"HSE06": 1.98, "r2SCAN": 0.93}, "below_conduction_band_in_HSE06_eV": 4.11}, {"transition": "(-1/-2)", "above_valence_band_eV": {"HSE06": 1.34, "r2SCAN": 0.64}, "below_conduction_band_in_HSE06_eV": 4.74}], "parts_alone": {"Al_Hf": {"stable_charges_in_HSE06": [1, 0, -1], "charge_transition_levels": [{"transition": "(+1/0)", "above_valence_band_eV": {"HSE06": 0.48, "PBE0": 0.86, "r2SCAN": -0.15, "r2SCAN_in_the_large_cell": -0.13}, "below_conduction_band_in_HSE06_eV": 5.61}, {"transition": "(0/-1)", "above_valence_band_eV": {"HSE06": 1.01, "PBE0": 1.4, "r2SCAN": 0.35, "r2SCAN_in_the_large_cell": 0.34}, "below_conduction_band_in_HSE06_eV": 5.07}]}}, "states": [{"method": "HSE06", "charge": 0, "stable_for_fermi_levels_eV": [0.0, 1.66], "net_spin_μB": 0, "structure": "One O lies between the sites, with 1 O at 1.46 Å, 1 Al at 1.86 Å and 1 Hf at 2.31 Å. One Al lies 0.45 Å from a 7-fold site of Hf, with 6 O at 1.82 to 2.29 Å. One Al lies on a 7-fold site of Hf, with 5 O at 1.84 to 2.29 Å. A 3-fold site of O is empty, 1.06 Å from the O, 2.43 Å from the Al and 2.29 Å from the Al.", "energy_eV": {"HSE06": 30376.852}, "of_which_Kumagai_Oba_correction_eV": 0, "nearest_atoms": ["O 0.94 -0.09 -0.53", "Al 1.00 -1.58 0.58", "Al -1.91 1.31 0.41", "O 2.39 -0.17 -0.57", "O -0.43 -2.34 1.41", "O -2.56 -0.19 -0.45", "O -3.13 2.28 1.41", "O 2.12 -2.71 1.54", "O -1.21 0.35 1.87", "O 1.41 -0.41 2.04", "O -0.86 2.24 -0.89", "O 1.82 -2.60 -0.92", "Hf 0.55 1.33 -2.31", "O -0.53 2.74 1.56", "O -3.51 2.45 -1.10", "O 1.44 -0.32 -3.12", "O -0.87 -2.43 -1.11", "O 1.85 2.38 -1.02", "O -1.17 0.31 -3.01"], "next_state_found": {"method": "HSE06", "higher_by_eV": {"HSE06": 0.11}, "net_spin_μB": 0, "structure": "One O lies between the sites, with 1 O at 1.45 Å, 1 Al at 1.85 Å and 1 Hf at 2.40 Å. One Al lies 0.53 Å from a 7-fold site of Hf, with 5 O at 1.82 to 1.97 Å. One Al lies on a 7-fold site of Hf, with 5 O at 1.85 to 2.25 Å. A 3-fold site of O is empty, 1.16 Å from the O, 2.46 Å from the Al and 2.29 Å from the Al."}}, {"method": "HSE06", "charge": -1, "stable_for_fermi_levels_eV": null, "net_spin_μB": 1, "structure": "One Al lies 0.35 Å from a 7-fold site of Hf, with 6 O at 1.86 to 2.03 Å. One Al lies on a 7-fold site of Hf, with 5 O at 1.86 to 2.17 Å. Those two atoms are 3.98 Å apart. Its largest moments, in μB, are 0.73 on O and 0.23 on O.", "energy_eV": {"HSE06": 30378.829}, "of_which_Kumagai_Oba_correction_eV": 0.508}, {"method": "HSE06", "charge": -2, "stable_for_fermi_levels_eV": [1.66, 6.08], "net_spin_μB": 0, "structure": "One Al lies 0.58 Å from a 7-fold site of Hf, with 5 O at 1.82 to 2.03 Å. One Al lies 0.33 Å from a 7-fold site of Hf, with 6 O at 1.87 to 2.17 Å. Those two atoms are 3.29 Å apart.", "energy_eV": {"HSE06": 30380.173}, "of_which_Kumagai_Oba_correction_eV": 1.16, "nearest_atoms": ["Al 0.29 -1.11 -1.18", "Al -0.29 1.11 1.18", "O 0.71 -0.25 0.37", "O -0.64 0.09 -2.23", "O -0.66 0.22 2.80", "O -1.86 0.28 0.36", "O 1.86 -0.53 -2.21", "O 1.15 2.13 2.06", "O -1.11 -2.30 -0.44", "O 1.40 -2.63 -0.39", "O -1.39 2.51 2.19", "O -1.09 2.51 -0.28", "O 1.37 -2.99 -2.95", "O 1.62 2.37 -0.49"], "next_state_found": {"method": "HSE06", "higher_by_eV": {"HSE06": 0.04}, "net_spin_μB": 0, "structure": "One Al lies on a 7-fold site of Hf, with 6 O at 1.90 to 2.10 Å. One Al lies on a 7-fold site of Hf, with 6 O at 1.87 to 2.17 Å. Those two atoms are 4.22 Å apart."}}], "search": {"charges_tried": [-8, -7, -6, -5, -4, -3, -2, -1, 0, 1, 2], "r2SCAN_relaxations_in_the_small_cell": 639, "r2SCAN_relaxations_in_the_main_cell": 89, "HSE06_relaxations": 61}, "host_crystal": {"lattice": "relaxed in r²SCAN", "primitive_cell_Å": ["0.0000 5.0304 0.0000", "0.0000 0.0000 5.0591", "5.2463 0.0000 0.0000"], "atoms_Å": ["Hf 0.1704 1.1720 0.0018", "Hf 5.0759 3.8585 2.5313", "Hf 2.4527 1.1720 2.5313", "Hf 2.7936 3.8585 0.0018", "O 0.6975 2.1630 1.8247", "O 4.5489 2.8675 4.3542", "O 1.9257 2.1630 4.3542", "O 3.3206 2.8675 1.8247", "O 1.2181 4.8348 3.7957", "O 4.0283 0.1956 1.2662", "O 1.4051 4.8348 1.2662", "O 3.8412 0.1956 3.7957"], "static_permittivity_in_r2SCAN_xx_yy_zz": [19.2, 23.7, 22.0], "supercells": {"small": {"atoms": 96, "nearest_image_Å": 10.5}, "main": {"atoms": 144, "nearest_image_Å": 12.4, "matrix": [[-2, 1, -1], [1, -2, -1], [-1, -2, 1]], "k_point": [0.188, 0.187, -0.25]}, "large": {"atoms": 312, "nearest_image_Å": 16}}}, "notes_on_the_results": {"notes_with_values_in_HSE06_unless_they_name_another_method": ["In HSE06 this host's cell holds several electrons about 0.5 eV under the conduction band even around isovalent Zr, so a level within 0.7 eV of that band may be partly the host's own.", "Al_Hf–Al_Hf(0) has more of the host's atoms off their sites than at -2, so its further carriers may be held by the rearranged host as much as by the defect.", "As the cell gives it, Al_Hf–Al_Hf would also take the charge -6 within 0.7 eV of the conduction band. That isn't counted, as those electrons may be the host's own, and so may those of any level as near to that band.", "Al_Hf–Al_Hf(+1) has a state in which atoms of the host have joined or left their sites to take the further holes, which isn't counted. It would lie under the less positive charges for a Fermi level below 0.90 eV.", "Al_Hf–Al_Hf(+2) has a state in which atoms of the host have joined or left their sites to take the further holes, which isn't counted. It would lie under the less positive charges for a Fermi level below 0.96 eV.", "As the cell gives it, Al_Hf would also take the charge -3, -5 and -6 within 0.7 eV of the conduction band. That isn't counted, as those electrons may be the host's own, and so may those of any level as near to that band.", "Al_Hf(+1) has a state in which atoms of the host have joined or left their sites to take the further holes, which isn't counted. It would lie under the less positive charges for a Fermi level below 1.29 eV. The state that is given lies 1.09 eV above it.", "Al_Hf(+2) has a state in which atoms of the host have joined or left their sites to take the further holes, which isn't counted. It would lie under the less positive charges for a Fermi level below 1.13 eV.", "In HSE06 the host traps a hole by itself, 0.30 eV from the band's edge, so a further one that a defect holds no more than 0.05 eV deeper isn't counted."]}, "run_times": ["search of many r²SCAN relaxations, four at a time, in the small cell, 12 runs (96 atoms): 1,890 to 4,088 s each on 16 vCPUs (AMD EPYC).", "r²SCAN relaxation, in the main cell, 90 runs: 77 to 600 s each on 8 vCPUs (AMD EPYC, Intel Xeon).", "HSE06 band edges, in the primitive cell (12 atoms): 27 s on 32 vCPUs (AMD EPYC).", "r²SCAN band edges, in the primitive cell, 2 runs (12 atoms): 8 to 29 s each on 32 vCPUs (AMD EPYC).", "HSE06 relaxation, in the main cell, 62 runs: 7 to 34 s each on one H100.", "r²SCAN relaxation, in the large cell, 6 runs: 5 to 17 s each on one H100.", "PBE0 relaxation, in the main cell, 6 runs: 6 to 17 s each on one H100.", "PBE0 band edges, in the primitive cell (12 atoms): 25 s on 32 vCPUs (AMD EPYC)."]}